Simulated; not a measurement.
{"formula": "Sr3Pd2O5", "space_group": "Immm", "property": "orbital make-up of the electronic states", "method": {"name": "r²SCAN, with Löwdin's projections of the states", "program": "our DFT code", "known_error": "In our tests on 61 crystals, our DFT code and VASP agreed within 0.05 eV on a centre and 1 point on a share nine times in ten, but another choice of orbitals often changes a share by 10 to 60% of itself, and typically moves a centre by 0.1 eV, or by 0.3 for an early metal's d and 0.7 for a metal's p."}, "notes": ["Our DFT code projects the states on free atoms' orbitals, made orthogonal by Löwdin's method, and our own script averages over energy, so counts and shares are approximate.", "A shell's centre is the mean energy of the middle 80% of its filled states, over all its element's atoms, and its marks are the means around their 10% and 90% points. Its count includes its share of the bonds, so a formally empty shell has one too.", "What a shell has below the lowest energy that is counted, as in the 2s bands of N, O and F, is left out, so its count can be short.", "Energies are from the Fermi level, and states are counted down to −12 eV. A shell may have gaps between its marks, so its centre is a mean and needn't be a level. Weight in a distant band can pull a mark far out, and the centre too.", "Densities of states are of both spins, and are converged to about 5%, except beside narrow peaks and in dips. Those at the Fermi level are averaged over about 0.1 eV, so beside a steep edge they take in its tail.", "The rest of the states lies in shells that aren't named, such as most elements' outer s, or in no orbital, as between the atoms. Most metals' empty p shells aren't projected on, so their neighbours' counts and shares take in part of that weight.", "The empty d shell of Sr is projected on for the shares, and not for the counts.", "The d shell of Sr is wide enough to take in part of the neighbours' states, so its weight at the Fermi level can be too high."], "caution": "The crystal's structure or ground state is in some doubt; see the notes after the results.", "values": {"filled_shells": {"Pd 4d": {"electrons_per_atom": 8.6, "centre_eV": -2.75, "lower_mark_eV": -5.3, "upper_mark_eV": -0.5}, "O 2p": {"electrons_per_atom": 5.2, "centre_eV": -3.01, "lower_mark_eV": -5.4, "upper_mark_eV": -0.8}}, "states_at_the_fermi_level_per_eV_per_atom": 0.057, "mean_states_per_eV_per_atom_in_ranges_from_the_fermi_level": {"−1.5 to 0 eV": 0.74, "−0.3 to 0 eV": 0.38, "0 to 0.3 eV": 0.056, "0 to 1.5 eV": 0.094}, "shares_at_the_fermi_level_percent": {"Pd 4d": 51, "O 2p": 43, "Sr 4d": 2, "the rest": 4}, "states_at_the_fermi_level_per_eV_per_atom_of_its_element": {"Sr 4d": 0.003, "Pd 4d": 0.15, "O 2p": 0.05}}, "structure": {"cell": {"a": 3.502, "b": 4.02, "c": 20.853}, "sites": [["Sr", "2a", 0, 0, 0], ["Sr", "4i", 0, 0, 0.1858], ["Pd", "4i", 0, 0, 0.4013], ["O", "2c", 0.5, 0.5, 0], ["O", "4i", 0, 0, 0.3043], ["O", "4j", 0.5, 0, 0.0951]], "relaxed_in": "r²SCAN", "starting_structure": "a calculated one, made by putting other elements into a structure from the Materials Project or the Crystallography Open Database and relaxing it with the learned potential PET-OMat"}, "ground_state": {"method": "r²SCAN", "program": "our DFT code", "energy_above_hull_meV_per_atom": 29, "magnetic_order": "none"}, "notes_on_the_results": {"notes": ["Within 1.5 eV of the Fermi level the density of states, per eV and atom and averaged over about 0.1 eV, is highest (1.10) at −0.65 eV. It stays above half of that from −0.93 to −0.23 eV. Within 1.5 eV of the Fermi level it is lowest (0.040) at +0.05 eV.", "The remaining notes are on the crystal's structure and ground state.", "The ground state's bands, in r²SCAN, touch or overlap only slightly, and that functional can close a real gap."]}, "run_times": {"this_property": ["Our DFT code, r²SCAN single point with density of states, 2 runs (10 atoms, 10×10×10 k-mesh, 19×19×19 k-mesh for the density of states): 37 to 51 s each on 16 vCPUs (AMD EPYC).", "Of these, the runs added for the analysis of the shells (methods run: r²SCAN) used 9.9 vCPU-minutes.", "Of these, the runs added for the analysis of the Fermi level (methods run: r²SCAN) used 14 vCPU-minutes.", "A calculation may also rest on runs that weren't added for it."]}}